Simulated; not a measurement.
{"formula": "BiNpPuO2", "space_group": "Cmcm", "property": "magnetic ordering temperature, exchange couplings and magnons", "method": {"name": "r²SCAN linear response, with a classical Monte Carlo", "program": "The DFT code and UppASD 6.0.2", "known_error": "Our tests had too few crystals with such spins to give its error, but a weak ferromagnet's temperature can be over ten times too high."}, "notes": ["These values belong to the calculated collinear order, which may well not be the real one, and another order would have others.", "Because of the f moments of Np and Pu, none of the figures below is given as a value.", "The spins are turned slightly, with all the electrons free to relax, and the energy is mapped on E = −Σ J e·e over pairs of unit vectors, so a positive J favours parallel spins.", "The response is on a k-mesh of 252 points, with 212 empty bands and a smearing of 0.1 eV.", "The Curie–Weiss temperature is much rougher than an ordering temperature, and can have the wrong sign where couplings compete.", "The remaining notes are on the crystal's structure and ground state.", "A partly filled 5f shell has several states in r²SCAN, and a calculation can end in one that is up to 0.1 eV per atom above the lowest, with another gap and another ranking of the magnetic orders. In our tests, r²SCAN's volumes for metals with moments on uranium, plutonium or americium ran from 6% too small to 15% too large.", "The ground state's moments on neptunium and plutonium are the spins alone, without the orbital moments that spin–orbit coupling brings. The real moments on neptunium and plutonium, and their order, may be quite different, and in many such metals they vanish.", "DFT can miss strong correlation in the 5f bands of neptunium and plutonium, so the real states at the Fermi level may be quite different.", "Without a U, r²SCAN can turn an insulating oxide or halide with moments into a metal.", "r²SCAN can give a metal moments that are too large, or that the real one lacks, and can choose the wrong order."], "caution": "Some of these results are doubtful; see the notes after them.", "values": {"curie_temperature_K": null}, "structure": {"cell": {"a": 5.591, "b": 13.345, "c": 5.618}, "sites": [["Bi", "4c", 0, 0.2503, 0.25], ["Np", "4c", 0, 0.5916, 0.25], ["Pu", "4c", 0, 0.9089, 0.25], ["O", "8e", 0.2508, 0, 0]], "relaxed_in": "r²SCAN", "starting_structure": "a calculated one from the Alexandria database"}, "ground_state": {"method": "r²SCAN", "program": "dft", "energy_above_hull_meV_per_atom": 0, "magnetic_order": "ferromagnetic", "kind_of_order_is_decided_in_this_method": false}, "notes_on_the_results": {"notes": ["An oxide or a halide without a gap is often a false metal, whose couplings can be far from the real crystal's.", "In this calculation it is a metal. Its spins are Np 3.72 and Pu 4.90 μB, with what they induce around them. The moment on Bi (0.12 μB) counts as induced, and not as a spin. Spin–orbit coupling is left out, and the functional describes the f moments of Np and Pu badly, so what follows may be far from the truth.", "The chief couplings in meV, each with the first atom's number of such neighbours: Np–Pu +11.2 (1 at 3.71 Å), +3.4 (1 at 3.71 Å), +7.9 (2 at 3.96 Å), +2.4 (2 at 3.96 Å), +7.4 (1 at 4.23 Å); Pu–Pu +1.3 (2 at 3.72 Å), +4.1 (2 at 5.80 Å), +1.5 (2 at 5.80 Å); Np–Np −4.1 (2 at 3.72 Å), +3.1 (2 at 5.79 Å), +1.6 (2 at 5.79 Å). They are chosen by strength, number and nearness, and the strongest left out is Np–Pu −2.7 (2 at 7.03 Å).", "All of one atom's couplings add up to: Np +33.0, Pu +59.1 meV. The model fades them out between 7 and 14 Å, and each sum is of the faded ones, though the chief couplings are given whole. Pairs that the crystal's symmetry relates have different couplings in this order, which no Heisenberg model on a rigid lattice would give. One cause may be that the order strains the cell, so that the pairs' lengths differ from those listed by up to 0.04 Å. The couplings are therefore averaged for all but the magnons, and then add up to: Np +33.0, Pu +59.2 meV.", "This order isn't quite stable in the model, but cooling it in UppASD finds nothing that is lower by a thousandth of its energy.", "In a classical Monte Carlo (UppASD) it orders at 131 K, against 187 K in mean field. In one direction its order has next to no stiffness, since its layers or chains are hardly coupled or since couplings cancel, and a lone layer or chain of such spins never quite orders. So the Monte Carlo's figure is only an estimate: the temperature at which the order spreads across the finite sample that was simulated, or across one of its layers. Whether and where the real crystal orders would depend on its anisotropy and on quantum fluctuations, which are left out. The Curie–Weiss temperature is +187 K.", "Magnons, by UppASD's linear spin-wave theory without anisotropy: their band is 43 meV wide, and some spins twist almost freely, at least in one direction, so no stiffness is given for the long waves. The higher magnons would be broadened by the electrons' spin flips.", "The remaining notes are on the crystal's structure and ground state.", "The magnetic order is undecided, since an order that lay near or below parallel spins in rougher runs has no final run on this structure.", "A distortion to a lower symmetry shifts atoms by up to 0.04 Å, which is averaged out in the structure that is given."]}, "run_times": {"this_property": ["r²SCAN single point (20 atoms, 36 k-points, spin-polarised, light settings): 2.2 min on 16 vCPUs (AMD EPYC).", "r²SCAN single point with exchange couplings (20 atoms, 252 k-points, spin-polarised): 2.7 h on 32 vCPUs (Intel Xeon).", "UppASD, classical Heisenberg Monte Carlo temperature scan with the model's ground state and spin waves (8 spins and 864 couplings per cell, supercells of some thousands of spins): 1.7 min on 16 vCPUs (Intel Xeon).", "Together these used 88 vCPU-hours."]}}